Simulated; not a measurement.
{"formula": "BaCaAg3", "space_group": "Cmcm", "property": "orbital make-up of the electronic states", "method": {"name": "r²SCAN, with Löwdin's projections of the states", "program": "our DFT code", "known_error": "In our tests on 61 crystals, our DFT code and VASP agreed within 0.05 eV on a centre and 1 point on a share nine times in ten, but another choice of orbitals often changes a share by 10 to 60% of itself, and typically moves a centre by 0.1 eV, or by 0.3 for an early metal's d and 0.7 for a metal's p."}, "notes": ["Our DFT code projects the states on free atoms' orbitals, made orthogonal by Löwdin's method, and our own script averages over energy, so counts and shares are approximate.", "A shell's centre is the mean energy of the middle 80% of its filled states, over all its element's atoms, and its marks are the means around their 10% and 90% points. Its count includes its share of the bonds, so a formally empty shell has one too.", "Energies are from the Fermi level, and states are counted down to −12 eV, or −17 for Ba 5p. A shell may have gaps between its marks, so its centre is a mean and needn't be a level. Weight in a distant band can pull a mark far out, and the centre too.", "Densities of states are of both spins, and are converged to about 5%, except beside narrow peaks and in dips. Those at the Fermi level are averaged over about 0.1 eV, so beside a steep edge they take in its tail.", "The empty d shells of Ba and Ca are projected on for the shares, and not for the counts.", "The d shells of Ba and Ca are wide enough to take in part of the neighbours' states, so their weight at the Fermi level can be too high.", "These states are calculated without spin–orbit coupling, which would split Ba 5p."], "caution": "Some of these results are doubtful; see the notes after them.", "structure": {"cell": {"a": 4.25, "b": 28.364, "c": 4.737}, "sites": [["Ba", "4c", 0, 0.0758, 0.25], ["Ca", "4c", 0, 0.7926, 0.25], ["Ag", "4c", 0, 0.3738, 0.25], ["Ag", "4c", 0, 0.4737, 0.25], ["Ag", "4c", 0, 0.6805, 0.25]], "relaxed_in": "r²SCAN", "starting_structure": "a calculated one from the Alexandria database"}, "values": {"filled_shells": {"Ba 5p": {"electrons_per_atom": 6.0, "centre_eV": -14.11, "lower_mark_eV": -14.3, "upper_mark_eV": -14.0}, "Ag 4d": {"electrons_per_atom": 9.9, "centre_eV": -4.95, "lower_mark_eV": -5.6, "upper_mark_eV": -4.2}}, "states_at_the_fermi_level_per_eV_per_atom": 0.48, "mean_states_per_eV_per_atom_in_ranges_from_the_fermi_level": {"−1.5 to 0 eV": 0.34, "−0.3 to 0 eV": 0.47, "0 to 0.3 eV": 0.47, "0 to 1.5 eV": 0.75}, "shares_at_the_fermi_level_percent": {"Ba 5d": 27, "Ca 3d": 19, "Ag 4d": 3, "the rest": 50}, "states_at_the_fermi_level_per_eV_per_atom_of_its_element": {"Ba 5d": 0.65, "Ca 3d": 0.47, "Ag 4d": 0.026}}, "ground_state": {"method": "r²SCAN", "program": "our DFT code", "energy_above_hull_meV_per_atom": 17, "magnetic_order": "none"}, "notes_on_the_results": {"notes": ["Within 1.5 eV of the Fermi level the density of states, per eV and atom and averaged over about 0.1 eV, is highest (0.98) at +1.45 eV. Within 1.5 eV of the Fermi level it is lowest (0.25) at the lower end of that range.", "The rest of the states lies in shells that aren't named, such as most elements' outer s, or in no orbital, as between the atoms. At the Fermi level it is so large that the named shells are a poor description. Most metals' empty p shells aren't projected on, so their neighbours' counts and shares take in part of that weight."]}, "run_times": {"this_property": ["Our DFT code, r²SCAN single point with density of states, 2 runs (10 atoms, 648 k-points, 3,584-point k-mesh for the density of states): 81 to 84 s each on 16 vCPUs (AMD EPYC).", "Of these, the runs added for the analysis of the shells (methods run: r²SCAN) used 22 vCPU-minutes.", "Of these, the runs added for the analysis of the Fermi level (methods run: r²SCAN) used 22 vCPU-minutes.", "A calculation may also rest on runs that weren't added for it."]}}